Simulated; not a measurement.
{"formula": "GaMoO3", "space_group": "C2/c", "property": "electric field gradients and quadrupole couplings", "method": {"name": "r²SCAN+U (U = 2.7 eV on Mo)", "program": "dft", "known_error": "In our tests on 74 crystals, none a known magnet or with a U, 83 quadrupole couplings lay typically 10% from the measured ones, but small ones can be far off, and in four salts with nearly degenerate d orbitals Fe's Mössbauer splittings were mostly 1.6 to 3 times too large."}, "notes": ["The gradients are for atoms at rest. Vzz is the tensor's principal value of largest size. A coupling is the size of eQVzz/h, for the isotope's tabulated quadrupole moment Q (Stone, IAEA, INDC(NDS)-0833, 2021). A site's number counts its element's sites in the structure's order.", "The remaining notes are on the crystal's structure and ground state.", "The gap in r²SCAN+U may be too narrow, but a U on Mo or W can also open a gap in a crystal that is really a metal.", "r²SCAN+U can choose the wrong magnetic order, or give one to a crystal that really has none."], "caution": "The crystal's structure or ground state is in some doubt; see the notes after the results.", "values": {"sites": {"Ga": {"Vzz_1e21_V_per_m2": 5.51, "asymmetry": 0.59, "Vzz_axis": "at 81° to its shortest bond (to O)", "isotope": "69Ga", "quadrupole_coupling_size_MHz": 22.8, "highest_NQR_line_MHz": 12.0}, "Mo1": {"Vzz_1e21_V_per_m2": 6.44, "asymmetry": 0.02, "isotope": "95Mo", "quadrupole_coupling_size_MHz": 3.42, "highest_NQR_line_MHz": 1.03}, "Mo2": {"Vzz_1e21_V_per_m2": -7.14, "asymmetry": 0.25, "isotope": "95Mo", "quadrupole_coupling_size_MHz": 3.8, "highest_NQR_line_MHz": 1.13}, "O1": {"Vzz_1e21_V_per_m2": -7.68, "asymmetry": 0.78, "isotope": "17O", "quadrupole_coupling_size_MHz": 4.75, "highest_NQR_line_MHz": 1.3}, "O2": {"Vzz_1e21_V_per_m2": 3.92, "asymmetry": 0.44, "isotope": "17O", "quadrupole_coupling_size_MHz": 2.42, "highest_NQR_line_MHz": 0.702}, "O3": {"Vzz_1e21_V_per_m2": -9.34, "asymmetry": 0.34, "isotope": "17O", "quadrupole_coupling_size_MHz": 5.78, "highest_NQR_line_MHz": 1.7}}}, "structure": {"cell": {"a": 10.967, "b": 9.061, "c": 5.73, "beta": 114.02}, "sites": [["Ga", "8f", 0.2029, 0.0814, 0.1859], ["Mo", "4e", 0, 0.4068, 0.25], ["Mo", "4e", 0, 0.7631, 0.25], ["O", "8f", 0.1081, 0.2515, 0.1519], ["O", "8f", 0.1114, 0.4129, 0.6647], ["O", "8f", 0.1476, 0.0665, 0.8333]], "relaxed_in": "r²SCAN+U (U = 2.7 eV on Mo)", "starting_structure": "a calculated one from the Alexandria database"}, "ground_state": {"method": "r²SCAN+U", "program": "dft", "energy_above_hull_meV_per_atom": 92, "magnetic_order": "antiferromagnetic"}, "notes_on_the_results": {"notes": ["By Löwdin's projections, Ga's p orbital along the axis of Vzz holds 0.40 electrons, and the two across it 0.44 each on average. These counts move charge from anions to cations, so they compare only between sites with like neighbours, and to about 0.03 electron. In our tests an imbalance of under 0.2 electron followed the gradient poorly.", "The gradients are those of the magnetic state, whose order, uneven filling of the orbitals or slight distortion can give a site a gradient or an asymmetry that the structure's symmetry forbids. Where it makes a site's atoms differ, the largest is given. Vzz runs from −7.68 to −7.35 at O1. An NQR line leaves out the hyperfine field of that order, which would split it.", "The remaining notes are on the crystal's structure and ground state.", "The crystal lies 92 meV per atom above another structure of this formula, one from our own calculations in space group C2/m.", "In its magnetic order, a distortion strains the crystal by up to 0.8% and shifts atoms by up to 0.03 Å, which is averaged out in the structure that is given.", "A U works against bonds between atoms of Mo or W, and favours moments in their place: in our tests with r²SCAN, it removed the pairs of MoO₂'s measured structure, and took the real La₂Mo₂O₇ from 9 to 67 meV per atom above the hull. Here such atoms have moments and lie near enough to bond, so those moments, the structure and any gap may be false, and the crystal may seem more stable than it is."]}, "run_times": {"this_property": ["r²SCAN+U single point with electric field gradients (40 atoms, 72 k-points, spin-polarised): 63 s on 16 vCPUs (AMD EPYC).", "r²SCAN+U single point (40 atoms, 72 k-points, spin-polarised): 66 s on 16 vCPUs (AMD EPYC).", "Together these used 34 vCPU-minutes."]}}